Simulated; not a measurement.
{"formula": "ScPS", "space_group": "P4/nmm", "property": "band gap", "method": {"name": "HSE06, without phonons or spin–orbit coupling", "program": "dft", "known_error": "In our tests HSE06 closed several narrow gaps, of up to 0.3 eV, and an optical one of 0.75 eV. A zero can also be false where the real crystal has a lower symmetry."}, "notes": ["The calculation keeps the crystal's symmetry, so it could miss a gap that needs orbitals or charges to order, or atoms to pair."], "structure": {"origin_choice": 2, "cell": {"a": 3.517, "c": 8.074}, "sites": [["Sc", "2c", 0.25, 0.25, 0.2785], ["P", "2a", 0.75, 0.25, 0], ["S", "2c", 0.25, 0.25, 0.6254]], "relaxed_in": "r²SCAN", "starting_structure": "a calculated one from the Alexandria database"}, "values": {"band_gap_eV": 0.0}, "ground_state": {"method": "r²SCAN", "program": "dft", "energy_above_hull_meV_per_atom": 45, "band_gap_eV": 0.0, "magnetic_order": "none"}, "notes_on_the_results": {"notes": ["The valence and conduction bands overlap, by at least 0.39 eV.", "The remaining notes are on the crystal's structure and ground state.", "Another structure of this formula, one built by analogy with a form of YPS, in space group Cmce, lies 14 meV per atom below the crystal."]}, "run_times": {"this_property": ["HSE06 single point with band energies (6 atoms, 144 k-points, bands at 9 k-points): 9 s on 16 vCPUs (AMD EPYC)."]}}